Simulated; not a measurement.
{"formula": "TlFe2S3", "space_group": "P2_1/m", "property": "lattice thermal conductivity", "of": {"temperature_K": 600}, "method": {"name": "the phonons' Boltzmann equation with three-phonon, four-phonon and isotope scattering but none by spins, and wave-like tunnelling between branches, on forces from r²SCAN", "program": "The DFT code, phono3py 4.13 and FourPhonon 1.3, with our own scripts for the force constants", "known_error": "In our tests near 300 K, some in PBEsol, crystals that were too anharmonic for this method or had imaginary modes came out at 0.3 to 4 times the measured value."}, "notes": ["The forces are those of the antiferromagnetic state that was calculated, at 0 K. Heat that the spins carry is left out, and so is their scattering of phonons. That scattering would lower the lattice's part, above all where the spins are disordered. In our test at 300 K, MnF₂, MnO and MnTe, and NiO and Fe₂O₃ with a U, came out at 0.7 to 1.4 times their measured conductivities, but Cr₂O₃ at 3.4 times.", "An element's sites are numbered in the order in which the structure lists them.", "Wavevectors q are in the reciprocal axes of the conventional cell.", "The vibrations are calculated without spin–orbit coupling, which can shift them with such heavy atoms.", "The remaining notes are on the crystal's structure and ground state.", "r²SCAN can choose the wrong magnetic order, or give one to a crystal that really has none."], "caution": "Some of these results are doubtful; see the notes after them.", "structure": {"cell": {"a": 7.185, "b": 5.47, "c": 7.228, "beta": 102.86}, "sites": [["Tl", "2e", 0.1711, 0.25, 0.3473], ["Fe", "4f", 0.364, 0.5001, 0.8424], ["S", "2e", 0.1162, 0.25, 0.7911], ["S", "2e", 0.6298, 0.25, 0.8993], ["S", "2e", 0.6311, 0.25, 0.3967]], "relaxed_in": "r²SCAN", "starting_structure": "a measured one from the Crystallography Open Database"}, "values": {"conductivity_W_per_m_K": null}, "ground_state": {"method": "r²SCAN", "program": "dft", "energy_above_hull_meV_per_atom": 0, "magnetic_order": "antiferromagnetic"}, "notes_on_the_results": {"notes": ["The conductivity isn't settled, since at 600 K the calculated widths of its phonons are on average 23.4% of their frequencies, counting none as over 100%, and we trust this perturbation theory only up to 8%. Without four-phonon scattering, whose calculated rates are unsure once they are so high, the mean width would be 9.5%. The fitted force constants give no imaginary phonon.", "The solution itself came to 0.41 W/(m K), as a mean over directions. That and the figures below may be far off, and count as no values. In our tests, crystals that were too anharmonic mostly came out at 0.4 to 0.9 times their measured conductivities, but CuI at 4 times. The force constants were fitted to the forces in 58 randomly displaced supercells, with Born charges found by perturbation theory with PBEsol+U, on the crystal as relaxed in that, with a U of 3.5 eV on Fe.", "By direction, the solution came to 0.16 W/(m K) along a, 0.88 along b and 0.19 along c, and its principal values are 0.14, 0.22 and 0.88. The lowest lies 28° from a.", "The heat capacity is 1.75 MJ/(m³ K). In displacements as large as classical thermal motion's, the cubic forces are 30% of the harmonic ones. The strongest bonds set that figure, which says little of a loosely held atom. Over all the modes, most of which carry little heat, the phonons' widths are on average 23.4% of their frequencies, and would be 9.5% without four-phonon scattering. Four-phonon collisions make 46% of the scattering of those that carry the heat.", "Half of the heat is carried by phonons below 137 cm⁻¹, and nine tenths below 210, in a spectrum that reaches 407 and whose widest gap runs from 214 to 282. Half is carried by free paths of over 1.7 nm, in modes that hold 2.8% of the heat capacity. Half is carried by phonons that are faster than 2.4 km/s, and half by those that live longer than 0.56 ps. These medians follow whichever modes still carry the heat, so more scattering can raise them. Those figures are of the mean over directions. In the worst one, half of the heat is carried by modes that hold 0.23% of the heat capacity, and the carriers' velocities have a median component that way of 0.69 km/s, and their lifetimes a median of 2.5 ps. In the best, those are 2.3%, 2.7 km/s and 0.54 ps.", "By frequency, in steps of 50 cm⁻¹ from zero, the shares of the heat are 17, 22, 20, 28, 4, 2 and 5%, with 3% above 350. By branch, counted from the lowest at each wavevector, the first 6 carry 6, 4, 2, 0, 0 and 1%, and the other 30 together 87%.", "These are the 8 modes with the largest shares of the heat on this mesh of 891 wavevectors, each with its number of equivalent wavevectors, its frequency, speed and lifetime, and their joint share: branch 1 at q = (0, 0, 1/9), ×2, 5 cm⁻¹, 1.5 km/s, 9.5 ps, 0.6%; branch 2 at q = (1/9, 0, −1/9), ×2, 9 cm⁻¹, 1.8 km/s, 6.9 ps, 0.5%; branch 2 at q = (1/9, 1/11, 0), ×4, 12 cm⁻¹, 1.4 km/s, 6.1 ps, 0.5%; branch 14 at q = (4/9, 4/11, −4/9), ×4, 114 cm⁻¹, 4.2 km/s, 0.82 ps, 0.5%; branch 2 at q = (1/9, 1/11, −1/9), ×4, 12 cm⁻¹, 1.4 km/s, 5.5 ps, 0.4%; branch 1 at q = (1/9, 1/11, 1/9), ×4, 12 cm⁻¹, 1.2 km/s, 7.3 ps, 0.4%; branch 11 at q = (0, 3/11, 1/9), ×4, 89 cm⁻¹, 4.4 km/s, 0.63 ps, 0.4%; branch 3 at q = (1/9, 0, 0), ×2, 13 cm⁻¹, 2.4 km/s, 2.6 ps, 0.4%. The modes nearest Γ also stand for the longer waves that the mesh misses, so their shares, and those of the lowest frequencies, depend on the mesh. The four-phonon rates are sampled at random, so the lifetime and share of a mode that is scattered mostly that way can be far off.", "It would be 76% higher without four-phonon scattering, the same with one isotope of each element, and 1% lower by relaxation times, which treat every collision as resisting the flow. Tunnelling between modes gives 42% of it, or 0.17 W/(m K), which is left out of the shares of the heat above. In grains of 100 nm, whose walls scatter every phonon, it is 0.41 W/(m K), or 100% as much. That includes 0.17 W/(m K) of tunnelling, which was calculated again with the walls' scattering added to the modes' widths. Of the heat in those grains, tunnelling aside, half is carried below 137 cm⁻¹ and nine tenths below 211, and the lowest three branches carry 11%. With tunnelling, the conductivity within such a grain is 0.16 W/(m K) along a, 0.87 along b and 0.18 along c. Tunnelling isn't calculated again for the mean values without four-phonon scattering and with one isotope of each element, but is held at 0.17 W/(m K).", "By the fitted force constants, the lowest optical mode at Γ is 25 cm⁻¹, moving the atoms mostly along b, with 100% of its kinetic energy on Tl; and the lowest mode of the waves that double the cell, at q = (1/2, 0, 0), is 12 cm⁻¹, moving the atoms mostly along c, with 43% of its kinetic energy on Tl, 29% on Fe and 28% on S (11% on S1). Under 40 cm⁻¹ the fit can be off by tens of cm⁻¹, and can hide a weak instability. A mode can be low because its atoms are heavy, so these shares needn't show which atom is held most loosely.", "At 600 K its phonons are strongly damped. Heat then also shifts their frequencies, which is left out, and can change the value by a third or more.", "In its harmonic spectrum, by frozen waves, a mode at Γ or on the zone's boundary is too soft, beside the calculation's noise, to be sure of its frequency or that it's real.", "The remaining notes are on the crystal's structure and ground state.", "The crystal's relaxation began in space group Cmcm with 12 atoms in the primitive cell, and didn't keep that symmetry.", "Without a U, the gap in r²SCAN of a compound with moments on an open d shell can be several times too narrow."]}, "run_times": {"this_property": ["Drawing of randomly displaced supercells: 2 s on 4 vCPUs (AMD EPYC).", "r²SCAN single point, 62 runs (spin-polarised): from 20 s (72 atoms, 3 k-points) to 4.2 min (120 atoms, 2×2×2 k-mesh) on 16 vCPUs, summing to 65 min.", "PBEsol+U single point (24 atoms, 24 k-points, spin-polarised): 25 s on 4 vCPUs (AMD EPYC).", "PBEsol+U relaxation, 2 runs (24 atoms, spin-polarised): 18 s (24 k-points, 7 steps) and 23 s (80 k-points, 2 steps) on 16 vCPUs (AMD EPYC).", "PBEsol+U single point with band energies, 4 runs (24 atoms, 80 k-points, spin-polarised): from 17 s (bands at 15 k-points) to 35 s (bands at 57 k-points) on 16 vCPUs (AMD EPYC), summing to 1.8 min.", "PBEsol+U DFPT permittivity and Born charges with their ground state (24 atoms, 48 k-points, further k-points of its own for the field's response, spin-polarised): 2.3 min on 16 vCPUs (AMD EPYC).", "phono3py and FourPhonon, phonon Boltzmann transport with three-phonon scattering and randomly sampled four-phonon processes, after a fit of force constants to given forces (12 atoms, 891 three-phonon q-points): 10 min on 16 vCPUs (AMD EPYC).", "Together these used 21 vCPU-hours."]}}